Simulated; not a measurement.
{"formula": "C4H5AgN2", "space_group": "P2_1/c", "property": "band gap", "method": {"name": "HSE06, without phonons or spin–orbit coupling, but for the values that name the coupling", "program": "dft"}, "notes": ["Coordinates of k are in the reciprocal axes of the conventional cell."], "values": {"band_gap_eV": 4.58, "gap_type": "indirect", "valence_top_at": "zone-boundary point k = (0.5, 0, 0)", "conduction_bottom_at": "zone-boundary point k = (0, 0.5, 0.5)", "least_direct_gap_eV": 4.62, "least_direct_gap_at": "Γ", "band_gap_with_spin_orbit_eV": 4.56}, "structure": {"cell": {"a": 7.372, "b": 5.81, "c": 12.807, "beta": 121.6}, "sites": [["Ag", "2a", 0, 0, 0], ["Ag", "2b", 0.5, 0, 0], ["C", "4e", 0.1565, 0.0655, 0.2717], ["C", "4e", 0.2646, 0.5464, 0.8818], ["C", "4e", 0.2666, 0.7368, 0.2443], ["C", "4e", 0.308, 0.5442, 0.1842], ["N", "4e", 0.1581, 0.5724, 0.685], ["N", "4e", 0.3353, 0.746, 0.3643], ["H", "4e", 0.0805, 0.2317, 0.2492], ["H", "4e", 0.1595, 0.4795, 0.1054], ["H", "4e", 0.2975, 0.4918, 0.9704], ["H", "4e", 0.3848, 0.0973, 0.7482], ["H", "4e", 0.4125, 0.598, 0.1517]], "relaxed_in": "r²SCAN+rVV10", "starting_structure": "a measured one from the Crystallography Open Database"}, "ground_state": {"method": "r²SCAN+rVV10", "program": "dft", "energy_above_hull_meV_per_atom": 194, "band_gap_eV": 3.72, "magnetic_order": "none"}, "notes_on_the_results": {"notes": ["The gap with spin–orbit coupling is HSE06's, less the 0.02 eV that the coupling takes from the gap in r²SCAN on this structure.", "The remaining notes are on the crystal's structure and ground state.", "Its volume ends 7% smaller than in the measured structure from which it began. The calculation leaves out thermal and zero-point expansion."], "on_the_method": {"known_error": "In our tests on crystals other than halides to which it gave 4 to 6 eV, HSE06 missed 14 measured band gaps by 0.4 eV on average, nearly always too narrow, and 28 edges of absorption by as much, either way."}}, "run_times": {"this_property": ["HSE06 single point with band energies (48 atoms, 18 k-points, bands at 8 k-points): 52 s on 16 vCPUs (AMD EPYC).", "r²SCAN single point (48 atoms, 18 k-points): 17 s on 4 vCPUs (AMD EPYC).", "r²SCAN single point (48 atoms, 90 k-points): 19 s on 16 vCPUs (AMD EPYC).", "r²SCAN single point with band energies, 2 runs (48 atoms, 18 k-points): 11 s (bands at 26 k-points) and 19 s (bands at 73 k-points) on 16 vCPUs (AMD EPYC).", "r²SCAN+SOC single point with band energies (48 atoms, 18 k-points, with a search for the band edges over many further k-points): 27 s on 16 vCPUs (AMD EPYC).", "Together these used 35 vCPU-minutes.", "Of these, the runs added for a study of the band edges with spin–orbit coupling (methods run: r²SCAN, r²SCAN+SOC) used 21 vCPU-minutes.", "A calculation may also rest on runs that weren't added for it."]}}